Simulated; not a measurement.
{"formula": "In2Ga9Sn", "space_group": "P4/mmm", "property": "plasma frequency and Fermi velocity", "method": {"name": "r²SCAN", "program": "The DFT code and BoltzTraP2 26.3.1", "known_error": "In our tests on 28 metals, its plasma frequencies missed the measured ones by 13% in the median and were mostly too high, most of all in the magnets Fe and FeSn, at 1.7 and 2.6 times the measured."}, "notes": ["BoltzTraP2 interpolated the bands from 10106 irreducible k-points. The sums over the Fermi surface are at 300 K, without spin–orbit coupling. The plasma frequency is Drude's, unscreened. All electrons are taken to have one mean free path λ, which isn't calculated. Correlations that make electrons heavier are left out.", "The remaining notes are on the crystal's structure and ground state.", "r²SCAN puts grey tin, the reference for Sn, about 0.1 eV per atom too far below white tin, the metal (against the real difference in Mehl et al., arXiv:2010.07168). So a metal's formation energy can be about 0.1 eV too high for each Sn atom, as our fit to measured intermetallics also finds, with a wide scatter. That changes its energy above the hull only where elemental Sn is a competing phase."], "structure": {"cell": {"a": 4.34, "c": 12.911}, "sites": [["In", "2g", 0, 0, 0.3334], ["Ga", "1c", 0.5, 0.5, 0], ["Ga", "2e", 0, 0.5, 0.5], ["Ga", "2h", 0.5, 0.5, 0.3385], ["Ga", "4i", 0, 0.5, 0.1684], ["Sn", "1a", 0, 0, 0]], "relaxed_in": "r²SCAN", "starting_structure": "a calculated one from the Alexandria database"}, "values": {"plasma_frequency_eV": 9.91, "rms_fermi_velocity_1e5_m_per_s": 13.8, "resistivity_times_mean_free_path_1e-16_ohm_m2": 7.38, "lowest_plasma_frequency_eV": 9.76, "highest_plasma_frequency_eV": 9.99, "resistivity_times_mean_free_path_along_best_axis_1e-16_ohm_m2": 7.19, "resistivity_times_mean_free_path_along_worst_axis_1e-16_ohm_m2": 7.81}, "ground_state": {"method": "r²SCAN", "program": "dft", "energy_above_hull_meV_per_atom": 160, "magnetic_order": "none"}, "notes_on_the_results": {"notes": ["The plasma frequency is 9.99 eV in the ab plane and 9.76 along c, with a root mean square of 9.91. On their own k-mesh, these sums have 0.40 states per eV and atom at the Fermi level.", "The resistivity times λ is 7.19 × 10⁻¹⁶ Ω m² in the ab plane and 7.81 along c, with a harmonic mean of 7.38."]}, "run_times": {"this_property": ["r²SCAN single point with band energies (12 atoms, 243 k-points, bands at 45 k-points): 49 s on 4 vCPUs (Intel Xeon).", "r²SCAN single point with band energies, 19 runs (12 atoms, 243 k-points): from 11 s (bands at 320 k-points) to 62 s (bands at 1,684 k-points) on 16 vCPUs, summing to 9.6 min.", "BoltzTraP2, band interpolation and Boltzmann transport, 5 runs (12 atoms): from 21 s (10 bands, 45 irreducible k-points) to 28 s (11 bands, 1,397 irreducible k-points) on 4 vCPUs (AMD EPYC), summing to 1.9 min.", "BoltzTraP2, band interpolation and Boltzmann transport, 2 runs (12 atoms, 11 bands): 83 s (3,728 irreducible k-points) and 8.1 min (10,106 irreducible k-points) on 32 vCPUs (Intel Xeon).", "Together these used 7.8 vCPU-hours."]}}